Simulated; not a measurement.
{"formula": "Ca3Pd", "space_group": "Pnma", "property": "electric field gradients and quadrupole couplings", "method": {"name": "r²SCAN", "program": "our DFT code", "known_error": "In our tests on 74 crystals, 83 quadrupole couplings of various elements lay typically 10% from the measured ones, and within 25% four times in five, though small ones can be far off."}, "notes": ["The gradients are for atoms at rest. Vzz is the tensor's principal value of largest size. A coupling is the size of eQVzz/h, for the isotope's tabulated quadrupole moment Q (Stone, IAEA, INDC(NDS)-0833, 2021). A site's number counts its element's sites in the structure's order.", "The gradient at Pd is what is left of large parts that cancel. In our repeats of gradients over 0.3 × 10²¹ V/m² that passed our other checks, our DFT code's and VASP's sizes differed by over a quarter at 3 of 36 sites of Pd and 12 of 55 of Pt."], "caution": "Some of these results are doubtful; see the notes after them.", "values": {"sites": {"Ca1": {"Vzz_1e21_V_per_m2": -2.73, "asymmetry": 0.39, "Vzz_axis": "at 15° to its shortest bond (to Pd)", "isotope": "43Ca", "quadrupole_coupling_size_MHz": 2.7, "highest_NQR_line_MHz": 0.569}, "Ca2": {"Vzz_1e21_V_per_m2": 1.82, "asymmetry": 0.51, "Vzz_axis": "at 81° to its shortest bond (to Pd)", "isotope": "43Ca", "quadrupole_coupling_size_MHz": 1.79, "highest_NQR_line_MHz": 0.373}, "Pd": {"Vzz_1e21_V_per_m2": 5.21, "asymmetry": 0.39, "isotope": "105Pd", "quadrupole_coupling_size_MHz": 83.1, "highest_NQR_line_MHz": 24.2}}}, "structure": {"cell": {"a": 7.716, "b": 9.801, "c": 6.662}, "sites": [["Ca", "4c", 0.0426, 0.25, 0.1456], ["Ca", "8d", 0.1698, 0.0676, 0.6654], ["Pd", "4c", 0.3775, 0.25, 0.9532]], "relaxed_in": "r²SCAN", "starting_structure": "a calculated one from the Materials Project"}, "ground_state": {"method": "r²SCAN", "program": "our DFT code", "energy_above_hull_meV_per_atom": 0, "magnetic_order": "none"}, "notes_on_the_results": {"notes": ["At Pd, a coarser mesh of k-points may change the gradient by up to a quarter, or by 0.04 × 10²¹ V/m² where it is small."]}, "run_times": {"this_property": ["Our DFT code, r²SCAN single point with electric field gradients, 2 runs (16 atoms): 14 s (180 k-points) and 22 s (400 k-points) on 16 vCPUs (AMD EPYC)."]}}